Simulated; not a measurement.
{"material": "amorphous Fe₆₄Ta₂₀Si₁₆", "nominal_atomic_percent": {"Fe": 64.0, "Si": 16.0, "Ta": 20.0}, "how_its_cells_were_made": "The learned potential PET-OMat-S 1.0 cooled 4 melts of about 100 atoms (starting temperature 2000 to 2400 K) at 23 to 67 K/ps, with its pressure corrected to DFT's, to 45% of their starting temperature, and then to 300 K in a few ps. VASP, in r²SCAN at one k-point, with collinear spin from a ferromagnetic start, then relaxed each glass's atoms and volume at 0 K. So fast a quench leaves more disorder than a real glass has, and the composition may really crystallise or unmix.", "cell": "Number 1 of 4. One cell's values scatter about the glass's.", "atoms_in_the_cell": {"Fe": 64, "Si": 16, "Ta": 20}, "structure": {"method": "A learned potential's quench, relaxed in r²SCAN by VASP.", "cubic_cell_side_angstrom": 10.926, "positions_angstrom": {"Fe": [[1.23, 2.52, 2.97], [4.9, 10.08, 7.06], [3.39, 9.65, 1.23], [1.02, 8.11, 8.94], [0.99, 0.54, 1.54], [4.98, 10.08, 4.42], [3.17, 7.26, 1.74], [7.85, 7.48, 10.69], [1.37, 6.62, 3.21], [4.92, 1.33, 0.98], [1.56, 1.25, 9.86], [1.14, 8.95, 6.44], [4.16, 4.59, 8.83], [1.84, 6.63, 5.96], [7.91, 7.4, 3.99], [0.76, 4.63, 6.71], [7.34, 9.91, 3.66], [10.0, 0.71, 0.15], [3.02, 8.17, 10.33], [1.18, 8.9, 1.89], [3.42, 1.16, 7.56], [10.92, 4.73, 2.53], [5.97, 6.62, 5.57], [10.8, 5.1, 9.18], [4.91, 5.63, 1.73], [5.42, 4.24, 5.56], [7.7, 8.79, 1.68], [8.57, 4.99, 3.01], [7.5, 10.05, 7.71], [2.49, 4.67, 1.88], [0.34, 3.07, 0.58], [2.29, 10.21, 8.5], [4.14, 6.11, 7.04], [9.15, 0.75, 6.69], [5.99, 1.12, 3.24], [10.54, 7.03, 7.43], [6.88, 0.23, 5.66], [1.13, 10.57, 4.28], [6.23, 2.33, 10.13], [7.94, 3.75, 9.0], [4.16, 8.2, 5.7], [8.41, 1.1, 4.26], [6.74, 3.56, 1.55], [2.13, 5.94, 8.54], [2.17, 2.05, 5.16], [9.29, 4.79, 7.1], [6.22, 5.27, 3.53], [7.68, 0.63, 1.59], [8.41, 2.36, 0.08], [8.17, 7.13, 6.62], [10.15, 7.21, 10.16], [5.96, 0.94, 8.15], [6.61, 5.21, 7.53], [9.83, 9.3, 0.34], [4.43, 3.71, 0.42], [3.12, 4.08, 6.19], [8.8, 8.4, 8.64], [5.43, 7.9, 0.32], [7.2, 6.34, 1.66], [2.14, 3.97, 10.28], [9.62, 3.63, 4.61], [7.11, 3.07, 4.01], [3.84, 2.1, 9.65], [2.7, 8.71, 3.84]], "Si": [[0.24, 8.45, 4.1], [3.3, 8.17, 7.92], [3.67, 5.94, 10.67], [8.43, 6.09, 8.86], [2.66, 2.25, 1.03], [2.05, 3.09, 8.11], [5.28, 3.07, 7.71], [10.34, 2.76, 6.52], [5.68, 10.13, 1.63], [10.66, 1.35, 4.55], [8.2, 1.21, 8.9], [2.99, 10.52, 5.69], [7.77, 5.12, 5.3], [6.64, 8.81, 5.75], [1.52, 4.44, 4.37], [1.23, 9.91, 10.65]], "Ta": [[9.78, 7.23, 2.07], [3.72, 5.97, 4.23], [9.79, 10.31, 2.76], [10.42, 2.6, 9.02], [9.16, 4.84, 0.37], [4.59, 10.26, 9.66], [4.81, 1.65, 5.5], [7.36, 10.08, 10.33], [7.62, 2.73, 6.56], [0.89, 0.74, 6.95], [10.26, 6.15, 4.9], [3.26, 0.48, 3.09], [9.39, 9.36, 5.77], [10.26, 10.34, 8.75], [4.32, 3.27, 3.15], [5.46, 7.93, 3.11], [1.06, 6.16, 0.46], [9.42, 2.49, 2.34], [6.0, 7.79, 8.38], [6.27, 5.35, 10.3]]}}, "density": {"method": "The volume that VASP's r²SCAN gave after the learned potential's quench.", "known_error": "Against 31 measured amorphous metals it was 3% high on average, and its root-mean-square error in a change was 9%.", "g_per_cm3": 9.73}}